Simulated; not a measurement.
{"series": "Ions by the loss of vinyl from M(vinyl)4, in the gas", "what_changes": "the central atom, M", "about": "These values are gathered from the members' own records, and the series may have further members that aren't given here. A pair of members is compared in the methods that have both. The methods disagree on it if two put it in opposite orders, each by more than any stated margin, and it's otherwise too close to tell if one is within that margin. Signs are counted likewise. A percentage is null where the mean size is within the margin. Agreement between methods doesn't show that they're right.", "quantities": [{"quantity": "the threshold at 0 K of dissociative attachment, with the electron on what is lost, in eV", "methods_and_checks": ["A threshold is the least energy that an electron has to bring for the parts at rest, with no barrier or resonance calculated, and a negative one means that the step gives out energy. Single points in PySCF, in a triple-zeta basis with diffuse functions (quadruple zeta for CCSD(T)), on ωB97X-D3(BJ) structures, with a shared spin–orbit shift and, unless the value is vertical, zero-point energy. A member may never have been made. Each ion has the lowest form that any start reached. Other isomers weren't searched for, and may lie lower. Thresholds of attachment aren't checked against measurements."], "members": [{"member": "e⁻ + Ti(vinyl)4 → Ti(vinyl)3 + C2H3⁻", "note": "Ti(vinyl)3 has 3 further Ti–C contacts at a bonding distance (2.35, 2.39, 2.43 Å) and 3 further Ti–H contacts at a bonding distance (2.05, 2.13, 2.17 Å).", "ωB97M-V": 1.81, "PBE0-D3(BJ)": 2.01, "r²SCAN-D4": 2.09, "B2GP-PLYP-D3(BJ)": 2.24, "CCSD(T)": 2.09}, {"member": "e⁻ + Zr(vinyl)4 → Zr(vinyl)3 + C2H3⁻", "note": "Zr(vinyl)3 has 3 further Zr–C contacts at a bonding distance (2.49, 2.52, 2.55 Å) and 3 further Zr–H contacts at a bonding distance (2.19, 2.24, 2.29 Å).", "ωB97M-V": 2.54, "PBE0-D3(BJ)": 2.57, "r²SCAN-D4": 2.54, "B2GP-PLYP-D3(BJ)": 2.73, "CCSD(T)": 2.6}, {"member": "e⁻ + Hf(vinyl)4 → Hf(vinyl)3 + C2H3⁻", "note": "Hf(vinyl)3 has 3 further Hf–C contacts at a bonding distance (2.53, 2.55, 2.59 Å) and 3 further Hf–H contacts at a bonding distance (2.25, 2.28, 2.34 Å).", "ωB97M-V": 3.04, "PBE0-D3(BJ)": 3.05, "r²SCAN-D4": 3.0, "B2GP-PLYP-D3(BJ)": 3.2, "CCSD(T)": 3.04}, {"member": "e⁻ + V(vinyl)4 → V(vinyl)3 + C2H3⁻", "note": "V(vinyl)3 has 2 further V–C contacts at a bonding distance (2.29, 2.31 Å) and 2 further V–H contacts at a bonding distance (2.00, 2.02 Å).", "ωB97M-V": 1.37, "PBE0-D3(BJ)": 1.64, "r²SCAN-D4": 1.76, "B2GP-PLYP-D3(BJ)": 1.87}, {"member": "e⁻ + Si(vinyl)4 → Si(vinyl)3 + C2H3⁻", "ωB97M-V": 3.46, "PBE0-D3(BJ)": 3.35, "r²SCAN-D4": 3.16, "B2GP-PLYP-D3(BJ)": 3.51, "CCSD(T)": 3.46}, {"member": "e⁻ + Ge(vinyl)4 → Ge(vinyl)3 + C2H3⁻", "ωB97M-V": 2.96, "PBE0-D3(BJ)": 2.97, "r²SCAN-D4": 2.81, "B2GP-PLYP-D3(BJ)": 3.1}, {"member": "e⁻ + Sn(vinyl)4 → Sn(vinyl)3 + C2H3⁻", "ωB97M-V": 2.57, "PBE0-D3(BJ)": 2.61, "r²SCAN-D4": 2.45, "B2GP-PLYP-D3(BJ)": 2.67}], "agreement": {"margin": 0.05, "all methods": {"on_each_member's_sign": {"agree": 7, "disagree": 0}, "on_each_pair's_order": {"agree": 20, "disagree": 0, "too_close_to_tell": 1}}, "PBE0-D3(BJ) against ωB97M-V": {"on_each_member's_sign": {"agree": 7, "disagree": 0}, "on_each_pair's_order": {"agree": 20, "disagree": 0, "too_close_to_tell": 1}, "mean_difference": 0.0643, "mean_absolute_difference_as_percent_of_the_mean_size": 3.8, "mean_absolute_difference_in_changes_between_members_as_percent_of_their_mean_size": 16.9}, "r²SCAN-D4 against ωB97M-V": {"on_each_member's_sign": {"agree": 7, "disagree": 0}, "on_each_pair's_order": {"agree": 20, "disagree": 0, "too_close_to_tell": 1}, "mean_difference": 0.00857, "mean_absolute_difference_as_percent_of_the_mean_size": 7.2, "mean_absolute_difference_in_changes_between_members_as_percent_of_their_mean_size": 33.3}, "B2GP-PLYP-D3(BJ) against ωB97M-V": {"on_each_member's_sign": {"agree": 7, "disagree": 0}, "on_each_pair's_order": {"agree": 20, "disagree": 0, "too_close_to_tell": 1}, "mean_difference": 0.224, "mean_absolute_difference_as_percent_of_the_mean_size": 8.8, "mean_absolute_difference_in_changes_between_members_as_percent_of_their_mean_size": 22.5}, "CCSD(T) against ωB97M-V": {"on_each_member's_sign": {"agree": 4, "disagree": 0}, "on_each_pair's_order": {"agree": 6, "disagree": 0}, "mean_difference": 0.085, "mean_absolute_difference_as_percent_of_the_mean_size": 3.1, "mean_absolute_difference_in_changes_between_members_as_percent_of_their_mean_size": 16.5}}}, {"quantity": "the threshold at 0 K of dissociative ionisation, in eV", "methods_and_checks": ["A threshold is the least energy that an electron has to bring for the parts at rest, with no barrier or resonance calculated, and a negative one means that the step gives out energy. Single points in PySCF, in a triple-zeta basis with diffuse functions (quadruple zeta for CCSD(T)), on ωB97X-D3(BJ) structures, with a shared spin–orbit shift and, unless the value is vertical, zero-point energy. A member may never have been made. Each ion has the lowest form that any start reached. Other isomers weren't searched for, and may lie lower. The check that follows covers only the members that are marked as within it. On 16 measured thresholds of dissociative ionisation (of halomethanes, three hydrides and three carbonyls), ωB97M-V is off by a mean of 0.25 eV (2.1%), which passes the limit of 3% that was set beforehand, as do its trends."], "members": [{"member": "e⁻ + Ti(vinyl)4 → Ti(vinyl)3⁺ + C2H3 + 2 e⁻", "ωB97M-V": 8.75, "PBE0-D3(BJ)": 8.7, "r²SCAN-D4": 8.58, "B2GP-PLYP-D3(BJ)": 8.79, "CCSD(T)": 8.85}, {"member": "e⁻ + Zr(vinyl)4 → Zr(vinyl)3⁺ (rearranged) + C2H3 + 2 e⁻", "note": "Zr(vinyl)3⁺ has 1 new C–C contact at a bonding distance (1.45 Å). So this value isn't comparable with an intact ion's.", "ωB97M-V": 8.91, "PBE0-D3(BJ)": 8.52, "r²SCAN-D4": 8.56, "B2GP-PLYP-D3(BJ)": 9.05, "CCSD(T)": 9.14}, {"member": "e⁻ + Hf(vinyl)4 → Hf(vinyl)3⁺ + C2H3 + 2 e⁻", "ωB97M-V": 9.34, "PBE0-D3(BJ)": 9.23, "r²SCAN-D4": 9.14, "B2GP-PLYP-D3(BJ)": 9.4, "CCSD(T)": 9.4}, {"member": "e⁻ + V(vinyl)4 → V(vinyl)3⁺ (rearranged) + C2H3 + 2 e⁻", "note": "V(vinyl)3⁺ has 1 new V–C contact at a bonding distance (2.23 Å) and 1 new V–H contact at a bonding distance (1.95 Å). So this value isn't comparable with an intact ion's.", "ωB97M-V": 8.7, "PBE0-D3(BJ)": 8.65, "r²SCAN-D4": 8.51, "B2GP-PLYP-D3(BJ)": 8.65}, {"member": "e⁻ + Si(vinyl)4 → Si(vinyl)3⁺ + C2H3 + 2 e⁻", "ωB97M-V": 10.08, "PBE0-D3(BJ)": 9.99, "r²SCAN-D4": 9.85, "B2GP-PLYP-D3(BJ)": 10.03, "CCSD(T)": 10.2}, {"member": "e⁻ + Ge(vinyl)4 → Ge(vinyl)3⁺ + C2H3 + 2 e⁻", "ωB97M-V": 9.74, "PBE0-D3(BJ)": 9.62, "r²SCAN-D4": 9.5, "B2GP-PLYP-D3(BJ)": 9.72}, {"member": "e⁻ + Sn(vinyl)4 → Sn(vinyl)3⁺ + C2H3 + 2 e⁻", "ωB97M-V": 9.45, "PBE0-D3(BJ)": 9.3, "r²SCAN-D4": 9.18, "B2GP-PLYP-D3(BJ)": 9.41}], "agreement": {"margin": 0.05, "all methods": {"on_each_member's_sign": {"agree": 7, "disagree": 0}, "on_each_pair's_order": {"agree": 17, "disagree": 2, "too_close_to_tell": 2}}, "PBE0-D3(BJ) against ωB97M-V": {"on_each_member's_sign": {"agree": 7, "disagree": 0}, "on_each_pair's_order": {"agree": 18, "disagree": 2, "too_close_to_tell": 1}, "mean_difference": -0.137, "mean_absolute_difference_as_percent_of_the_mean_size": 1.5, "mean_absolute_difference_in_changes_between_members_as_percent_of_their_mean_size": 18.8}, "r²SCAN-D4 against ωB97M-V": {"on_each_member's_sign": {"agree": 7, "disagree": 0}, "on_each_pair's_order": {"agree": 17, "disagree": 0, "too_close_to_tell": 4}, "mean_difference": -0.236, "mean_absolute_difference_as_percent_of_the_mean_size": 2.5, "mean_absolute_difference_in_changes_between_members_as_percent_of_their_mean_size": 11.1}, "B2GP-PLYP-D3(BJ) against ωB97M-V": {"on_each_member's_sign": {"agree": 7, "disagree": 0}, "on_each_pair's_order": {"agree": 19, "disagree": 0, "too_close_to_tell": 2}, "mean_difference": 0.0114, "mean_absolute_difference_as_percent_of_the_mean_size": 0.6, "mean_absolute_difference_in_changes_between_members_as_percent_of_their_mean_size": 13.1}, "CCSD(T) against ωB97M-V": {"on_each_member's_sign": {"agree": 4, "disagree": 0}, "on_each_pair's_order": {"agree": 6, "disagree": 0}, "mean_difference": 0.127, "mean_absolute_difference_as_percent_of_the_mean_size": 1.4, "mean_absolute_difference_in_changes_between_members_as_percent_of_their_mean_size": 12.0}}}, {"quantity": "the threshold at 0 K of dissociative attachment, with the electron on what remains, in eV", "methods_and_checks": ["A threshold is the least energy that an electron has to bring for the parts at rest, with no barrier or resonance calculated, and a negative one means that the step gives out energy. Single points in PySCF, in a triple-zeta basis with diffuse functions (quadruple zeta for CCSD(T)), on ωB97X-D3(BJ) structures, with a shared spin–orbit shift and, unless the value is vertical, zero-point energy. A member may never have been made. Each ion has the lowest form that any start reached. Other isomers weren't searched for, and may lie lower. Thresholds of attachment aren't checked against measurements."], "members": [{"member": "e⁻ + Ti(vinyl)4 → Ti(vinyl)3⁻ (rearranged) + C2H3", "note": "Ti(vinyl)3⁻ has 2 stretched or broken Ti–H bonds (3.19, 3.50 Å). So this value isn't comparable with an intact ion's. The methods disagree on the spin of Ti(vinyl)3⁻: the singlet is lower in B2GP-PLYP-D3(BJ), by up to 0.30 eV. The relaxed Ti(vinyl)3⁻ is taken as the triplet in every method. ωB97M-V is 0.40 eV from CCSD(T) for this value, so the main value is unsure.", "ωB97M-V": 1.9, "PBE0-D3(BJ)": 1.97, "r²SCAN-D4": 2.07, "B2GP-PLYP-D3(BJ)": 2.35, "CCSD(T)": 2.3}, {"member": "e⁻ + Zr(vinyl)4 → Zr(vinyl)3⁻ (rearranged) + C2H3", "note": "Zr(vinyl)3⁻ has 2 stretched or broken Zr–H bonds (2.92, 2.99 Å). So this value isn't comparable with an intact ion's. The methods disagree on the spin of Zr(vinyl)3⁻: the triplet is lower in r²SCAN-D4, by up to 0.02 eV. The relaxed Zr(vinyl)3⁻ is taken as the singlet in every method.", "ωB97M-V": 2.9, "PBE0-D3(BJ)": 2.71, "r²SCAN-D4": 2.62, "B2GP-PLYP-D3(BJ)": 2.82, "CCSD(T)": 2.71}, {"member": "e⁻ + Hf(vinyl)4 → Hf(vinyl)3⁻ + C2H3", "ωB97M-V": 3.48, "PBE0-D3(BJ)": 3.26, "r²SCAN-D4": 3.09, "B2GP-PLYP-D3(BJ)": 3.38, "CCSD(T)": 3.23}, {"member": "e⁻ + V(vinyl)4 → V(vinyl)3⁻ (rearranged) + C2H3", "note": "V(vinyl)3⁻ has 2 stretched or broken V–H bonds (3.18 Å). So this value isn't comparable with an intact ion's.", "ωB97M-V": 0.86, "PBE0-D3(BJ)": 0.98, "r²SCAN-D4": 1.17, "B2GP-PLYP-D3(BJ)": 1.34}, {"member": "e⁻ + Si(vinyl)4 → Si(vinyl)3⁻ + C2H3", "ωB97M-V": 2.81, "PBE0-D3(BJ)": 2.7, "r²SCAN-D4": 2.49, "B2GP-PLYP-D3(BJ)": 2.84, "CCSD(T)": 2.77}, {"member": "e⁻ + Ge(vinyl)4 → Ge(vinyl)3⁻ + C2H3", "ωB97M-V": 2.0, "PBE0-D3(BJ)": 1.97, "r²SCAN-D4": 1.72, "B2GP-PLYP-D3(BJ)": 2.08}, {"member": "e⁻ + Sn(vinyl)4 → Sn(vinyl)3⁻ + C2H3", "ωB97M-V": 1.29, "PBE0-D3(BJ)": 1.26, "r²SCAN-D4": 1.01, "B2GP-PLYP-D3(BJ)": 1.3}], "agreement": {"margin": 0.05, "all methods": {"on_each_member's_sign": {"agree": 7, "disagree": 0}, "on_each_pair's_order": {"agree": 18, "disagree": 3}}, "PBE0-D3(BJ) against ωB97M-V": {"on_each_member's_sign": {"agree": 7, "disagree": 0}, "on_each_pair's_order": {"agree": 19, "disagree": 0, "too_close_to_tell": 2}, "mean_difference": -0.0557, "mean_absolute_difference_as_percent_of_the_mean_size": 5.1, "mean_absolute_difference_in_changes_between_members_as_percent_of_their_mean_size": 13.5}, "r²SCAN-D4 against ωB97M-V": {"on_each_member's_sign": {"agree": 7, "disagree": 0}, "on_each_pair's_order": {"agree": 19, "disagree": 2}, "mean_difference": -0.153, "mean_absolute_difference_as_percent_of_the_mean_size": 13.3, "mean_absolute_difference_in_changes_between_members_as_percent_of_their_mean_size": 25.7}, "B2GP-PLYP-D3(BJ) against ωB97M-V": {"on_each_member's_sign": {"agree": 7, "disagree": 0}, "on_each_pair's_order": {"agree": 18, "disagree": 1, "too_close_to_tell": 2}, "mean_difference": 0.124, "mean_absolute_difference_as_percent_of_the_mean_size": 8.1, "mean_absolute_difference_in_changes_between_members_as_percent_of_their_mean_size": 23.9}, "CCSD(T) against ωB97M-V": {"on_each_member's_sign": {"agree": 4, "disagree": 0}, "on_each_pair's_order": {"agree": 5, "disagree": 1}, "mean_difference": -0.02, "mean_absolute_difference_as_percent_of_the_mean_size": 7.9, "mean_absolute_difference_in_changes_between_members_as_percent_of_their_mean_size": 43.5}}}]}